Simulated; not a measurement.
{"formula": "TiMnPt6", "space_group": "P4/mmm", "property": "magnetic moments under pressure", "method": {"name": "r²SCAN, from cells of slightly less and more volume with the shape and atoms relaxed, at 0 K", "program": "dft", "known_error": "In our tests of r²SCAN on three strongly magnetic metals, the net moment's fall with pressure was within 12% of the measured one in two of them, but three times too small in YFe₂, and in 29 crystals whose d ln m/d ln V was 1 or more, another meta-GGA found no magnetic order in half, and typically differed by a factor of two in the rest."}, "notes": ["The values leave out spin–orbit coupling.", "The remaining notes are on the crystal's structure and ground state.", "r²SCAN can give a metal moments that are too large, or that the real one lacks, and can choose the wrong order."], "values": {"log_moment_slope_with_log_volume": 0.4, "hydrostatic_bulk_modulus_GPa": 241}, "structure": {"cell": {"a": 3.92, "c": 7.815}, "sites": [["Ti", "1a", 0, 0, 0], ["Mn", "1b", 0, 0, 0.5], ["Pt", "1c", 0.5, 0.5, 0], ["Pt", "1d", 0.5, 0.5, 0.5], ["Pt", "4i", 0, 0.5, 0.2459]], "relaxed_in": "r²SCAN", "starting_structure": "a calculated one from the Alexandria database"}, "ground_state": {"method": "r²SCAN", "program": "dft", "energy_above_hull_meV_per_atom": 0, "magnetic_order": "ferromagnetic"}, "notes_on_the_results": {"notes": ["With 2% less and more volume (steps of 0.02 in ln V), and the shape and atoms relaxed, in the same magnetic order, the pressure changes by +5.07 and −4.57 GPa, which is a bulk modulus of 241 GPa. Each 1% of volume changes a by 0.34% and c by 0.33%.", "The integral of the spin density's size, which is 0.68 μB per atom, changes by −0.80% when squeezed and by +0.82% when stretched, so d ln m/d ln V is 0.40. The net moment changes by −0.032 and +0.033 μB per formula unit."]}, "run_times": {"this_property": ["r²SCAN relaxation in a fixed cell, 7 runs (8 atoms, 810 k-points, spin-polarised): from 9 s (1 step) to 20 s (3 steps) on 16 vCPUs (AMD EPYC), summing to 1.7 min."]}}